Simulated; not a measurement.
{"formula": "Y2Au5Zn3", "space_group": "Cmc2_1", "property": "electric field gradients and quadrupole couplings", "method": {"name": "r²SCAN", "program": "dft", "known_error": "These runs use's own PAW data, which differ from the ground state's."}, "notes": ["The gradients are for atoms at rest. Vzz is the tensor's principal value of largest size. A coupling is the size of eQVzz/h, for the isotope's tabulated quadrupole moment Q (Stone, IAEA, INDC(NDS)-0833, 2021). A site's number counts its element's sites in the structure's order.", "Spin–orbit coupling is left out, which can move the gradients at and beside Au. In our tests it moved some heavy elements' by next to nothing, and Bi's in Bi₂Se₃ by over half."], "caution": "Some of these results are doubtful; see the notes after them.", "structure": {"cell": {"a": 4.347, "b": 23.774, "c": 7.36}, "sites": [["Y", "4a", 0, 0.0262, 0], ["Y", "4a", 0, 0.3188, 0.1705], ["Au", "4a", 0, 0.0975, 0.6008], ["Au", "4a", 0, 0.2004, 0.9792], ["Au", "4a", 0, 0.218, 0.4207], ["Au", "4a", 0, 0.3826, 0.5249], ["Au", "4a", 0, 0.4488, 0.8448], ["Zn", "4a", 0, 0.1237, 0.2568], ["Zn", "4a", 0, 0.2838, 0.7112], ["Zn", "4a", 0, 0.4494, 0.2185]], "relaxed_in": "r²SCAN", "starting_structure": "a calculated one from the Alexandria database"}, "values": {"sites": {"Y1": {"Vzz_1e21_V_per_m2": 3.2, "asymmetry": 0.22}, "Y2": {"Vzz_1e21_V_per_m2": 3.75, "asymmetry": 0.59}, "Au1": {"Vzz_1e21_V_per_m2": 17.1, "asymmetry": 0.64, "Vzz_axis": "at 84° to its shortest bond (to Zn)", "isotope": "197Au", "quadrupole_coupling_size_MHz": 227, "highest_NQR_line_MHz": 121}, "Au2": {"Vzz_1e21_V_per_m2": 15.9, "asymmetry": 0.12, "Vzz_axis": "at 81° to its shortest bond (to Zn)", "isotope": "197Au", "quadrupole_coupling_size_MHz": 211, "highest_NQR_line_MHz": 106}, "Au3": {"Vzz_1e21_V_per_m2": 7.68, "asymmetry": 0.24, "Vzz_axis": "at 84° to its shortest bond (to Zn)", "isotope": "197Au", "quadrupole_coupling_size_MHz": 102, "highest_NQR_line_MHz": 51.3}, "Au4": {"Vzz_1e21_V_per_m2": 2.57, "asymmetry": 0.57, "Vzz_axis": "at 18° to its shortest bond (to Zn)", "isotope": "197Au", "quadrupole_coupling_size_MHz": 34.0, "highest_NQR_line_MHz": 17.9}, "Au5": {"Vzz_1e21_V_per_m2": 7.58, "asymmetry": 0.51, "Vzz_axis": "along a", "isotope": "197Au", "quadrupole_coupling_size_MHz": 100, "highest_NQR_line_MHz": 52.2}, "Zn1": {"Vzz_1e21_V_per_m2": 2.98, "asymmetry": 0.62, "isotope": "67Zn", "quadrupole_coupling_size_MHz": 8.78, "highest_NQR_line_MHz": 2.47}, "Zn2": {"Vzz_1e21_V_per_m2": 3.72, "asymmetry": 0.22, "isotope": "67Zn", "quadrupole_coupling_size_MHz": 11.0, "highest_NQR_line_MHz": 3.26}, "Zn3": {"Vzz_1e21_V_per_m2": 2.59, "asymmetry": 0.56, "isotope": "67Zn", "quadrupole_coupling_size_MHz": 7.65, "highest_NQR_line_MHz": 2.18}}}, "ground_state": {"method": "r²SCAN", "program": "dft", "energy_above_hull_meV_per_atom": 40, "magnetic_order": "none"}, "notes_on_the_results": {"notes": ["At Au3, a coarser mesh of k-points changes the gradient by 5%.", "At Au4, a coarser mesh of k-points changes the gradient by 6%.", "By Löwdin's projections in the DFT code, Au1's d orbitals hold 9.68 electrons, and dxy + dx²−y² − (dxz + dyz)/2 − dz² is 0.00, with z along the axis of Vzz; Au2's d orbitals hold 9.72 electrons, and dxy + dx²−y² − (dxz + dyz)/2 − dz² is 0.00, with z along the axis of Vzz; Au3's d orbitals hold 9.69 electrons, and dxy + dx²−y² − (dxz + dyz)/2 − dz² is +0.01, with z along the axis of Vzz. These counts move charge from anions to cations, so they compare only between sites with like neighbours, and to about 0.03 electron. A positive imbalance makes Vzz more positive, but uneven p orbitals, which aren't counted, often outweigh it.", "The gradient at Au1, Au2, Au3, Au4 and Au5 is less sure than the known error says. Those of linear gold(I) were 11 to 38% too small, and those of square-planar gold(III) up to 1.9 mm/s off, most of all where the measured one is near zero.", "At Y1, Y2, Zn1, Zn2 and Zn3, a coarser mesh of k-points may change the gradient by up to a quarter, or by 0.04 × 10²¹ V/m² where it is small.", "The remaining notes are on the crystal's structure and ground state.", "The crystal's relaxation moved far from the starting structure."]}, "run_times": {"this_property": ["r²SCAN single point with electric field gradients (20 atoms, 560 k-points): 69 s on 16 vCPUs (Intel Xeon).", "r²SCAN single point with electric field gradients on a coarser k-mesh as a check (20 atoms, 288 k-points): 2.9 min on 4 vCPUs (Intel Xeon).", "r²SCAN single point (20 atoms, 288 k-points): 87 s on 16 vCPUs (Intel Xeon).", "Together these used 53 vCPU-minutes."]}}